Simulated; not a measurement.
{"formula": "SrPdPtIn2", "space_group": "P4/nmm", "property": "orbital make-up of the electronic states", "method": {"name": "r²SCAN, with Löwdin's projections of the states", "program": "our DFT code", "known_error": "In our tests on 61 crystals, our DFT code and VASP agreed within 0.05 eV on a centre and 1 point on a share nine times in ten, but another choice of orbitals often changes a share by 10 to 60% of itself, and typically moves a centre by 0.1 eV, or by 0.3 for an early metal's d and 0.7 for a metal's p."}, "notes": ["Our DFT code projects the states on free atoms' orbitals, made orthogonal by Löwdin's method, and our own script averages over energy, so counts and shares are approximate.", "A shell's centre is the mean energy of the middle 80% of its filled states, over all its element's atoms, and its marks are the means around their 10% and 90% points. Its count includes its share of the bonds, so a formally empty shell has one too.", "Energies are from the Fermi level, and states are counted down to −12 eV, or −17 for In 5s and In 5p. A shell may have gaps between its marks, so its centre is a mean and needn't be a level. Weight in a distant band can pull a mark far out, and the centre too.", "Densities of states are of both spins, and are converged to about 5%, except beside narrow peaks and in dips. Those at the Fermi level are averaged over about 0.1 eV, so beside a steep edge they take in its tail.", "The rest of the states lies in shells that aren't named, such as most elements' outer s, or in no orbital, as between the atoms. Most metals' empty p shells aren't projected on, so their neighbours' counts and shares take in part of that weight.", "The empty d shell of Sr is projected on for the shares, and not for the counts.", "The d shell of Sr is wide enough to take in part of the neighbours' states, so its weight at the Fermi level can be too high.", "These states are calculated without spin–orbit coupling, which would split In 5p and Pt 5d."], "values": {"filled_shells": {"Pd 4d": {"electrons_per_atom": 9.4, "centre_eV": -2.96, "lower_mark_eV": -4.0, "upper_mark_eV": -2.1}, "Pt 5d": {"electrons_per_atom": 9.2, "centre_eV": -3.12, "lower_mark_eV": -4.3, "upper_mark_eV": -2.1}, "In 5s": {"electrons_per_atom": 1.3, "centre_eV": -5.73, "lower_mark_eV": -7.8, "upper_mark_eV": -1.4}, "In 5p": {"electrons_per_atom": 2.2, "centre_eV": -2.75, "lower_mark_eV": -5.7, "upper_mark_eV": -0.3}}, "states_at_the_fermi_level_per_eV_per_atom": 0.48, "mean_states_per_eV_per_atom_in_ranges_from_the_fermi_level": {"−1.5 to 0 eV": 0.39, "−0.3 to 0 eV": 0.49, "0 to 0.3 eV": 0.46, "0 to 1.5 eV": 0.44}, "shares_at_the_fermi_level_percent": {"In 5p": 45, "Sr 4d": 17, "Pt 5d": 10, "Pd 4d": 10, "In 5s": 7, "the rest": 10}, "states_at_the_fermi_level_per_eV_per_atom_of_its_element": {"Sr 4d": 0.4, "Pd 4d": 0.24, "Pt 5d": 0.25, "In 5s": 0.083, "In 5p": 0.54}}, "structure": {"origin_choice": 2, "cell": {"a": 4.694, "c": 10.629}, "sites": [["Sr", "2c", 0.25, 0.25, 0.2408], ["Pd", "2a", 0.75, 0.25, 0], ["Pt", "2c", 0.25, 0.25, 0.6311], ["In", "2b", 0.75, 0.25, 0.5], ["In", "2c", 0.25, 0.25, 0.8802]], "relaxed_in": "r²SCAN", "starting_structure": "a calculated one from the Open Quantum Materials Database"}, "ground_state": {"method": "r²SCAN", "program": "our DFT code", "energy_above_hull_meV_per_atom": 12, "magnetic_order": "none"}, "notes_on_the_results": {"notes": ["Within 1.5 eV of the Fermi level the density of states, per eV and atom and averaged over about 0.1 eV, is highest (0.52) at +0.65 eV. Within 1.5 eV of the Fermi level it is lowest (0.26) at the lower end of that range."]}, "run_times": {"this_property": ["Our DFT code, r²SCAN single point with density of states, 2 runs (10 atoms, 256 k-points, 1,372-point k-mesh for the density of states): 18 to 28 s each on 16 vCPUs (AMD EPYC).", "Of these, the runs added for the analysis of the shells (methods run: r²SCAN) used 4.8 vCPU-minutes.", "Of these, the runs added for the analysis of the Fermi level (methods run: r²SCAN) used 7.5 vCPU-minutes.", "A calculation may also rest on runs that weren't added for it."]}}